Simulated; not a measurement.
{"material": "amorphous Dy₀.₆Hf₀.₄O₁.₇ on GaN", "family": "amorphous insulators on GaN and silicon carbide", "design": {"channel": "GaN", "host": "Dy", "guest": "Hf", "share": 0.4, "nitrogen": 0}, "what": "band alignment of amorphous Dy₀.₆Hf₀.₄O₁.₇ on GaN(0001)", "method": "The line-up is the mean of 10 stacks in r²SCAN, and the insulator's edges are the median of 6 vibrating cells in dielectric-dependent PBE0. All were quenched with the learned potential PET-MAD. The channel's edges are HSE06's, with spin–orbit coupling. The code is our DFT code, but for the channel's lattice and spin–orbit shift and the permittivity, which are VASP's. The interfaces are abrupt, with no interlayer. A stack has a gap if r²SCAN gives it over 0.3 eV at its one k-point. The others are averaged in, and the barriers are unsound if they are the majority. The optical permittivity is from r²SCAN in VASP.", "check_against_measurements": {"summary": "Barriers for holes were compared with 18 photoemission values from three groups, mostly of simple oxides on GaN. A change of insulator within one group's values was 0.63 eV off, against 1.03 eV for predicting no change, but among the metal oxides alone it was hardly better than predicting no change. Barriers for electrons failed the same check (1.6 eV off, no better than no change), and oxynitrides, the interface's own dipole and the other properties are unchecked.", "properties": {"barrier for holes": {"bar": "missed, with an error in a change of 0.63 eV, where 0.5 was allowed and predicting no change gives 1.03", "least_change_taken_as_resolved": "0.65 eV"}}, "failed": {"barrier for electrons": "an error in a change of 1.63 eV, against a bar of 0.50 and 1.60 for predicting no change"}}, "known_limit": "Against 12 measured cases on GaN and SiC, ten of this method's conduction edges were within about 0.8 eV, as often high as low. MgO's was about 3 eV too low, and that of an oxide of Al and Ti 1.5 eV too high. So a change in the barrier for electrons between insulators was no better than predicting none. Where our DFT code holds a lanthanide's 4f shell in the core, it uses pslibrary's PAW files with an added f projector. That projector was set by agreement with VASP, so a repeat in VASP isn't wholly independent.", "caveats": ["The learned potential treated Dy as Y. DFT has Dy with its 4f shell in the core, so the edges leave out any 4f levels.", "By our own rule, a cell is partly crystallised if its cations' strongest Bragg peak is over half a perfect crystal's. Glassy ones have 0.15 to 0.4 of it, and some lie between.", "The hybrid's gaps of these glasses can miss those of real films by about 2 eV either way. Silica's is 9.9 eV against a measured 8.9 (Afanas'ev and Stesmans, 2000), and MgO's barriers on GaN are 2.3 eV for holes and 0.1 for electrons, against a measured 1.2 and 2.8 (Supardan and colleagues, 2019)."], "percent_of_stacks_with_a_gap": 100.0, "channel_gap_ev": 3.154, "values": {"electron_barrier_ev": 1.651, "hole_barrier_ev": 1.255, "insulator_gap_ev": 6.061, "density_g_cm3": 8.341, "optical_permittivity": 3.809}, "standard_errors_of_sampling": {"electron_barrier_ev": 0.104, "hole_barrier_ev": 0.097, "insulator_gap_ev": 0.049, "density_g_cm3": 0.079, "optical_permittivity": 0.029}, "partly_crystallised_but_counted_with_the_rest": {"stacks": "0 of 10", "cells_of_the_glass": "0 of 6"}, "definitions": "The barrier for holes is the channel's valence edge less the insulator's, and that for electrons is the insulator's conduction edge less the channel's. By our own rule, the glass's valence edge passes over one filled level for every 20 anions, which in oxides usually puts it 0.2 to 0.7 eV under the highest, and with nitrogen can put it further. Its conduction edge passes over up to as many empty levels that are spread over fewer than ten atoms.", "run_times": ["r²SCAN and HSE06 on the channel's crystal in our DFT code (4 atoms): 11 s on 16 vCPUs (Intel Xeon).", "melt, quench and vibrations of the glass with PET-MAD, 6 runs (100 atoms): 856 to 1,541 s each on 4 vCPUs (AMD EPYC, Intel Xeon).", "r²SCAN relaxation of the glass in our DFT code, 6 runs (100 atoms): 119 to 404 s each on 16 vCPUs (AMD EPYC, Intel Xeon).", "levels of the glass in our DFT code, once with HSE06 and twice with dielectric-dependent PBE0, 6 runs (100 atoms): 365 to 754 s each on 16 vCPUs (AMD EPYC).", "melt and quench of the insulator on the channel with PET-MAD, 10 runs (285 atoms): 618 to 1,987 s each on 16 vCPUs (AMD EPYC, Intel Xeon).", "r²SCAN relaxation of the stack in our DFT code, 10 runs (375 atoms): 428 to 2,221 s each on 16 vCPUs (Intel Xeon)."]}